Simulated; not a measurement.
{"step": "Ti(C6H6)2* → Ti(C6H6)* + C6H6*", "covered_by": "Si*, 32 in the cell, or 17.6 a nm²", "abbreviations": {"C6H6": "benzene, C6H6"}, "face": "C54-TiSi₂(111)", "about": "Part of a network of reactions for the thermal atomic layer deposition of TiSi2 on itself. The slab was cut from the crystal at rev-vdW-DF2's lattice (a = 4.805, b = 8.267, c = 8.541 Å), and is 6.9 Å thick, with its lowest 42% of atoms held and Si outermost. In rev-vdW-DF2 it had the lowest surface energy of 26 endings of 9 low-index faces that aren't polar, each in its smallest cell, at chemical potentials midway between those of the film's equilibria with its two neighbouring solids. In rev-vdW-DF2's tests of this slab with Cl, CO and an adatom, a finer k-mesh than the energies' moved an energy of adsorption by up to 0.01 eV (1.1%), a wider cell (where the site was the same) by 0.006 eV (0.5%), and more held layers by 0.04 eV (3.5%), where the percentages are of those energies' mean size. The film is taken to be this form of the crystal, though it may grow in another, or be amorphous.", "method": "Plane-wave PAW DFT in our DFT code. rev-vdW-DF2 made the structures and vibrations, from starts that learned potentials proposed, and r²SCAN+rVV10, optB88-vdW and RPBE are single points on those structures. optB88-vdW is close kin to rev-vdW-DF2, so their agreement shows little. RPBE has no dispersion, so it binds large fragments too weakly, to the slab and to each other. A star marks what is adsorbed. Energies are electronic, with no zero-point energy unless they say so. PET-MAD ran with D3 dispersion. The slab is Ti32Si64, with its lowest 40 atoms held, in a cell of 1.82 nm² by 27.5 Å, with a dipole correction. Its k-mesh is 2×2 shifted for structures and 2×2 shifted for energies, which are extrapolated from a Gaussian smearing of 0.2 eV. Each energy had a search for lower electronic states. rev-vdW-DF2's also tested for a magnet, and the other methods have spin only where it found one. In a bond or a structure the slab's atoms are marked (s) and the layer's (l), and z is from the slab's highest atom under the layer alone. Atoms count as bonded within 1.22 times the sum of their covalent radii plus 0.1 Å, and hollows of different stacking aren't told apart. Wavenumbers are with the slab held still, so by the reduced mass the stretch of a bond to one of its atoms is too low, by up to about half where that atom is much the lighter. The layer is held still too, so the stretch of a heavy atom's bond to one of its light atoms can be several times too low. The layer serves as the surface. Its atoms stay near their places in the lowest arrangement found in which all touch the slab, and none of the slab's moves by over about 1.8 Å. Each energy is taken against that layer alone. Whatever the equation names is added to the whole layer. Whether such a layer would form, or last at a process's temperature, isn't tested here. Each reactant and product is at its lowest found, in a cell of its own with the whole layer.", "the_layer_alone_in_rev-vdW-DF2": {"copies_by_their_bonds": {"Si to 2 Si and 1 Ti": 10, "Si to 1 Si": 8, "Si to 4 Si and 2 Ti": 8, "Si to 3 Si and 1 Ti": 6}, "contacts_of_bonding_length_between_copies": {"Si–Si": 56}, "it_rebuilds_the_face": "It moves atoms of the slab by up to about 1.1 Å."}, "search": "The learned potential PET-MAD began 64 scans, and refined the lowest. DFT tried 3 of its lowest paths, and a lower one may exist. Moves between sites are taken to be faster than the step.", "known_errors": ["Against 15 barriers of small molecules on Ru, Rh, Ir and NiAl, derived from measurements (three are those of functionals that match molecular beams, one of them RPBE), the mean absolute error was 0.41 eV (46% of the mean size) in rev-vdW-DF2, 0.50 (55%) in r²SCAN+rVV10, 0.35 (39%) in optB88-vdW and 0.16 (18%) in RPBE. On average rev-vdW-DF2 put the 7 from the gas 0.56 eV (77%) too low, the 5 splittings on the surface 0.29 eV (31%) too low and the 3 recombinations 0.28 eV (22%) too high. In rev-vdW-DF2, 29 differences between them of over 0.2 eV (0.87 on average) were 58% off, and 86% had the right sign. So rev-vdW-DF2 missed our pass mark (0.2 eV and 25%, with differences under 50% off and 85% right in sign). RPBE met it. Trends between faces are barely tested. No measured case had a halogen, a precursor or a large ligand, or was on Mo or a silicide.", "In all 26 whole reactions that were checked against tabulated enthalpies (of metal halides, carbonyls and RuO₄), all four methods put the way from the gaseous precursor to the film too far uphill, by a mean 1.6 to 1.9 eV a molecule (47% to 57% of the mean size). Their spread doesn't show this error, and how it's shared among the steps is unknown.", "That check is of clean faces. Among spectators only two values were checked, water's binding among O on Ru and CO's barrier to burning among O on Rh (with 0.44 of a layer, against the measured 0.5), and the mean absolute error was 0.18 eV (20% of the mean size) in rev-vdW-DF2, 0.33 (37%) in r²SCAN+rVV10, 0.18 (21%) in optB88-vdW and 0.27 (30%) in RPBE. These are too few for a pass.", "A lower arrangement may exist. A fragment that is no step's reactant has seldom had such a start.", "Of 161 random states and tops on covered faces, a search twice as long from another seed found one lower by over 0.1 eV for 29 (18%), by 1.12 eV at most, and only a higher one for 25. It found one for 1 of the 2 that had none.", "In 14 random cases with no spin in the narrower cells, VASP's r²SCAN+rVV10 gave the saddles' heights over their two ends within 0.008 eV of this program's on average (1.0% of their mean size), and 0.04 eV at worst."], "outcome": "The top is a saddle that was converged on DFT's forces, with a negative curvature along its mode. DFT relaxations from its two sides gave the structures before and after it. Those could stop at 0.05 eV/Å, so either may be a shelf and no true minimum. It's the highest point of a path of several stages, not all of which DFT followed. The reactants are still whole on both sides of this saddle, so it only changes how they're bound. A further search went on from there towards the products, and its top lies 0.57 eV lower in rev-vdW-DF2.", "top_above_the_reactants_eV": {"covered": {"rev-vdW-DF2": 0.97, "r²SCAN+rVV10": 0.76, "optB88-vdW": 0.88, "RPBE": 0.65, "range": "0.32 eV, 39% of their mean size (0.21 eV without RPBE)"}, "clean": {"rev-vdW-DF2": 0.8, "r²SCAN+rVV10": 0.65, "optB88-vdW": 0.72, "RPBE": 0.62}}, "top_above_the_free_molecule_eV": {"covered": {"rev-vdW-DF2": -0.34, "r²SCAN+rVV10": -0.82, "optB88-vdW": -0.53, "RPBE": 0.77, "range": "1.59 eV, 259% of their mean size (0.48 eV without RPBE)", "signs": "differ, but only by RPBE's"}, "clean": {"rev-vdW-DF2": -0.26, "r²SCAN+rVV10": -0.51, "optB88-vdW": -0.44, "RPBE": 0.86}}, "top_above_the_products_eV": {"covered": {"rev-vdW-DF2": 2.09, "r²SCAN+rVV10": 1.91, "optB88-vdW": 2.32, "RPBE": 1.92, "range": "0.41 eV, 20% of their mean size (0.41 eV without RPBE)"}, "clean": {"rev-vdW-DF2": 2.3, "r²SCAN+rVV10": 2.12, "optB88-vdW": 2.26, "RPBE": 2.29}}, "reaction_energy_eV": {"covered": {"rev-vdW-DF2": -1.11, "r²SCAN+rVV10": -1.16, "optB88-vdW": -1.44, "RPBE": -1.27, "range": "0.33 eV, 27% of their mean size (0.33 eV without RPBE)", "signs": "agree"}, "clean": {"rev-vdW-DF2": -1.5, "r²SCAN+rVV10": -1.47, "optB88-vdW": -1.55, "RPBE": -1.67}}, "rise_of_the_top_from_the_clean_face_eV": {"rev-vdW-DF2": -0.09, "r²SCAN+rVV10": -0.32, "optB88-vdW": -0.09, "RPBE": -0.09, "range": "0.23 eV, 156% of their mean size (0.23 eV without RPBE)", "signs": "agree"}, "rates": {"about": "By transition-state theory, at kT/h over the highest in free energy of the top and the two sides, with no tunnelling, diffusion or count of equivalent paths. Where two fragments meet, a constant is per site, and is to be multiplied by both coverages. The adsorbate's atoms vibrate harmonically on a rigid slab, with imaginary modes and those under 50 cm⁻¹ raised to that, which understates the entropy of what is loosely bound. They leave out the layer's own vibrations and the entropy of its arrangements.", "°C": [200, 300, 400], "forward": {"rev-vdW-DF2_zero_point_change_to_the_top_eV": -0.04, "rev-vdW-DF2_prefactor_over_the_top_at_300_°C_per_s": "5.7e+13", "log10_rate_constant_per_s": {"rev-vdW-DF2": [3.8, 5.6, 6.9], "r²SCAN+rVV10": [6.1, 7.5, 8.5], "optB88-vdW": [4.8, 6.4, 7.6], "RPBE": [7.3, 8.5, 9.3], "range": [3.5, 2.9, 2.4], "range_without_RPBE": [2.3, 1.9, 1.6]}}, "backward": {"rev-vdW-DF2_zero_point_change_to_the_top_eV": -0.06, "rev-vdW-DF2_prefactor_over_the_top_at_300_°C_per_s": "2.7e+12", "log10_rate_constant_per_s": {"rev-vdW-DF2": [-9.1, -5.3, -2.7], "r²SCAN+rVV10": [-7.3, -3.8, -1.4], "optB88-vdW": [-11.6, -7.4, -4.4], "RPBE": [-7.3, -3.8, -1.4], "range": [4.3, 3.6, 3.0], "range_without_RPBE": [4.3, 3.6, 3.0]}}, "from_the_gas": {"about": "Of an ideal gas that is trapped at every collision, and then either leaves or takes this step, on 15 sites a nm².", "collisions_per_site_and_s_at_10_Pa": [5700.0, 5100.0, 4700.0], "log10_chance_per_collision": {"rev-vdW-DF2": [-1.1, -1.5, -1.7], "r²SCAN+rVV10": [0.0, 0.0, 0.0], "optB88-vdW": [-0.1, -0.2, -0.5], "RPBE": [-13.0, -11.3, -10.1], "range": [13.0, 11.3, 10.1], "range_without_RPBE": [1.1, 1.5, 1.7]}}}, "in_rev-vdW-DF2": {"apart": {"Ti(C6H6)2*": "Ti to 1 Si", "Ti(C6H6)*": "Ti to 5 Si", "C6H6*": "no bond to the slab"}, "along_the_path": {"before": {"eV_against_the_top_on_the_structures_mesh": -0.94, "parting_Ti1–C6_Å": 2.3, "bonded": "Ti to 1 Si"}, "top": {"eV_against_the_top_on_the_structures_mesh": 0.0, "parting_Ti1–C6_Å": 2.34, "bonded": "Ti to 1 Si"}, "after": {"eV_against_the_top_on_the_structures_mesh": -0.65, "parting_Ti1–C6_Å": 2.28, "bonded": "Ti to 2 Si"}}, "at_the_top": {"bonds_to_the_slab_Å": {"Ti1–Si(l)": [2.62]}, "own_bonds_Å": {"Ti1–C2": 2.35, "Ti1–C4": 2.37, "C2–C4": 1.41, "Ti1–C6": 2.34, "C4–C6": 1.42, "Ti1–C8": 2.36, "C6–C8": 1.42, "Ti1–C10": 2.35, "C8–C10": 1.41, "Ti1–C12": 2.35, "C2–C12": 1.41, "C10–C12": 1.42, "Ti1–C16": 2.56, "C14–C16": 1.4, "Ti1–C18": 2.33, "C16–C18": 1.42, "Ti1–C20": 2.56, "C18–C20": 1.42, "C20–C22": 1.4, "C14–C24": 1.4, "C22–C24": 1.4}, "bader_charge_e": 0.72, "bader_charges_e": {"Ti1": 1.31, "C2": -0.12, "C4": -0.11, "C6": -0.13, "C8": -0.12, "C10": -0.12, "C12": -0.12, "C14": -0.03, "C16": -0.11, "C18": -0.17, "C20": -0.11, "C22": -0.03, "C24": -0.03}, "work_function_eV": {"the_layer_alone": 4.96, "with_it": 3.52}, "moment_of_the_cell_μB": 2.34, "wavenumbers_cm-1": "110i 32 42 49 54 57 72 85 99 136 155 219 278 299 325 352 362 396 420 580 584 588 591 615 668 692 720 805 816 819 841 863 888 894 922 955 961 963 968 993 996 998 1004 1010 1020 1114 1119 1124 1131 1141 1156 1311 1314 1328 1353 1421 1428 1443 1444 1447 1459 1505 1546 3056 3059 3070 3073 3074 3082 3087 3089 3095 3101 3107 3109", "structure_Å": "Ti1 0.00 0.00 4.64; C2 1.24 -1.25 6.20; H3 2.10 -0.91 6.76; C4 -0.06 -1.10 6.74; H5 -0.19 -0.62 7.71; C6 -1.20 -1.49 5.99; H7 -2.20 -1.33 6.39; C8 -1.03 -2.12 4.73; H9 -1.90 -2.44 4.15; C10 0.27 -2.29 4.21; H11 0.40 -2.75 3.23; C12 1.41 -1.85 4.93; H13 2.40 -1.98 4.50; C14 -1.55 1.98 6.30; H15 -2.53 1.83 6.75; C16 -1.45 2.09 4.91; H17 -2.35 2.06 4.28; C18 -0.19 2.29 4.31; H19 -0.12 2.52 3.24; C20 0.97 2.32 5.12; H21 1.95 2.48 4.66; C22 0.85 2.22 6.51; H23 1.75 2.27 7.13; C24 -0.41 2.09 7.11; H25 -0.50 2.04 8.19; Si(l) 0.79 0.10 2.15"}}, "notes": ["Some of the clean face's values are from a cell of another width.", "On the clean face, the saddle's mode hardly changes the reacting Ti–C distance, so it's mainly another motion, such as a turn, a slide or an approach to the slab.", "In RPBE the reactant lies above the free molecule at this structure, so barriers and rates from that state mean little there."], "doubts": ["Some of these results are doubtful; see the notes after them."], "notes_on_the_results": {"doubts": ["Ti(C6H6)* moves distant atoms of the slab or the layer by up to 1.22 Å, so its energy may include a change of the face itself.", "In rev-vdW-DF2 1 of 4 starts of Ti(C6H6)* didn't stay as they were. The lowest of those moved an atom of the surface by 1.6 Å, 0.58 eV below the given state, which may be short-lived.", "The layer itself may not last. In rev-vdW-DF2 a structure of it in which a copy rose out of contact with the slab lay 0.14 eV lower, and was set aside."]}, "run_times": ["a search for a fragment's layers with the learned potential PET-MAD (136 atoms): 6,369 s on 16 vCPUs (AMD EPYC).", "anneals by molecular dynamics, and relaxations with a learned potential, and not DFT (128 atoms): 75 s on one shared H100.", "relaxations with a learned potential, and not DFT (128 atoms): 3 s on one shared H100.", "rev-vdW-DF2 relaxation of a slab in our DFT code, 4 runs (128 atoms): 92 to 347 s each on 16 vCPUs (AMD EPYC, Intel Xeon).", "rev-vdW-DF2 single point on a slab in our DFT code, with a search for lower electronic states, 4 runs (128 to 153 atoms): 37 to 307 s each on 16 vCPUs (AMD EPYC, Intel Xeon).", "a search for a fragment's poses with the learned potential PET-MAD (153 atoms): 1,751 s on 16 vCPUs (Intel Xeon).", "a search for a step's saddles with the learned potential PET-MAD, 2 runs (153 atoms): 3,554 to 6,991 s each on 16 vCPUs (Intel Xeon).", "rev-vdW-DF2 search for a saddle and its ends in our DFT code, with the learned potential PET-MAD choosing the steps, 2 runs (153 atoms): 2,274 to 6,534 s each on 16 vCPUs (AMD EPYC).", "r²SCAN+rVV10 single point on a slab in our DFT code, with a search for lower electronic states, 2 runs (128 to 153 atoms): 195 to 582 s each on 16 vCPUs (Intel Xeon).", "optB88-vdW single point on a slab in our DFT code, with a search for lower electronic states, 2 runs (128 to 153 atoms): 40 to 410 s each on 16 vCPUs (AMD EPYC, Intel Xeon).", "RPBE single point on a slab in our DFT code, with a search for lower electronic states, 2 runs (128 to 153 atoms): 28 to 146 s each on 16 vCPUs (AMD EPYC).", "rev-vdW-DF2 force constants of an adsorbate by finite differences in our DFT code, 5 runs (153 atoms): 1,468 to 3,785 s each on 16 vCPUs (AMD EPYC, Intel Xeon)."]}